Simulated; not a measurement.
{"formula": "CdTeO3", "space_group": "Pnma", "property": "the band gap as a Kohn–Sham gap plus an explicit derivative discontinuity", "method": {"name": "the GLLB-SC potential, starting from the crystal as relaxed in r²SCAN", "program": "GPAW 26.7.0", "run_in": "GLLB-SC", "in_general": "Kuisma and colleagues' potential (2010) models exact exchange, and jumps when an electron is added. It runs self-consistently on the ground state's structure, in any antiferromagnetic order, without spin–orbit coupling. Against measured gaps (Tran and Blaha's list, 2017), at measured cells, ours err by 0.35 eV without bias for 29 common s–p semiconductors. They average 0.8 eV too high for 19 wide-gap insulators, and 0.9 too low for four copper(I) compounds. GPAW gives the levels and the discontinuity, and our own scripts find the band edges. Any check in JDFTx uses pseudopotentials from an atomic solver of our own, since it can't read GPAW's files."}, "structure": {"cell": {"a": 7.493, "b": 14.566, "c": 11.082}, "sites": [["Cd", "8d", 0.0346, 0.0008, 0.2331], ["Cd", "8d", 0.216, 0.1327, 0.9781], ["Te", "4c", 0.1935, 0.25, 0.2311], ["Te", "4c", 0.4218, 0.25, 0.7304], ["Te", "8d", 0.1947, 0.085, 0.5008], ["O", "4c", 0.1543, 0.25, 0.8522], ["O", "4c", 0.3479, 0.25, 0.0971], ["O", "8d", 0.0195, 0.6501, 0.3327], ["O", "8d", 0.0569, 0.1519, 0.1712], ["O", "8d", 0.083, 0.5965, 0.0772], ["O", "8d", 0.1358, 0.5207, 0.5915], ["O", "8d", 0.2338, 0.5085, 0.8685]], "relaxed_in": "r²SCAN", "starting_structure": "a measured one from the Crystallography Open Database"}, "values": {"band_gap_in_GLLB-SC_in_eV": 4.36, "excess_of_the_least_direct_gap_over_the_band_gap_in_GLLB-SC_in_eV": 0.08}, "notes_on_the_results": {"notes": ["Band gap in GLLB-SC, by GPAW, on the structure that r²SCAN gave: 4.36 eV, indirect, from Γ to a point near k = (0.28, 0, 0). At their nearest, the two edges' k-points lie 0.24 Å⁻¹ apart. The least direct gap is 4.44 eV, at a point near k = (0.09, 0, 0). Here k is in the reciprocal axes of the conventional cell.", "The Kohn–Sham levels lie 3.18 eV apart, and the derivative discontinuity raises the empty ones by 1.18 eV.", "Band gap in r²SCAN itself, by our DFT code in the ground state: 3.07 eV, indirect, from Γ to a point near k = (0.29, 0, 0)."]}, "run_times": {"this_calculation": ["GPAW, GLLB-SC ground state and band-edge search (80 atoms, 12 k-points): 8.5 h on 32 vCPUs (Intel Xeon)."]}}